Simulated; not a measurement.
{"material": "amorphous Al₀.₈Tm₀.₂O₁.₅ on GaAs", "family": "amorphous insulators on silicon, germanium and other cubic channels", "design": {"channel": "GaAs", "host": "Al", "guest": "Tm", "share": 0.2, "nitrogen": 0}, "what": "one periodic stack of amorphous Al₀.₈Tm₀.₂O₁.₅ and GaAs(001), with two interfaces", "formula": "Al48Ga48Tm12As40O102", "method": "A stack is periodic, with two abrupt interfaces on GaAs(001), and has no native oxide, interlayer, hydrogen or fixed charge. Both of the channel's faces end in Ga. The insulator has just enough extra anions to take the electrons of the faces' cut bonds. The insulator was melted and quenched between the faces by the learned potential PET-MAD, with every mass set to 25 u, under restraints that keep the channel whole, its back bonds free of anions, the anions apart and the film unpolarised. Then r²SCAN relaxed it for up to about eight steps at one k-point, with the channel's inner planes held, and lined up the two sides by the potentials at their atoms. The insulator's edges are medians over 6 cells of the glass alone, which PET-MAD quenched and r²SCAN relaxed. They are from PBE0 with 1/ε∞ of exact exchange, in one snapshot of PET-MAD's zero-point and 300 K vibrations. The channel's edges are HSE06's at r²SCAN's lattice, with the valence edge raised as spin–orbit coupling raises r²SCAN's. The code is our DFT code, but for the channel's lattice and spin–orbit shift and the glass's ε∞, which are VASP's.", "check_against_measurements": {"summary": "This method failed its check, against internal photoemission from one group on 12 channels and photoemission from seven groups on silicon. Between channels, a change in the insulator's conduction edge over the channel's valence edge was 0.68 eV off (root mean square), where 0.5 was allowed and predicting no change gives 0.70. A change of insulator was 0.69 eV off for electrons, against 0.64, and 0.87 for holes, against 0.92. Without silica, both were about twice as far off as predicting no change. Against internal photoemission, the conduction edges of insulators other than silica lay 0.5 eV too low on silicon, on average, and 0.5 eV too high on germanium. Barriers for holes were 0.7 eV too high on average, and Al₂O₃'s and HfO₂'s on silicon 0.9 to 2.3 eV too high. Nine of the alloy channels weren't compared, SiGe among them. The channel's gap, which the barrier for electrons subtracts, is unchecked, as are the density, the permittivity and the bonds.", "properties": {}}, "known_limit": "Where our DFT code holds a lanthanide's 4f shell in the core, it uses pslibrary's PAW files with an added f projector. That projector was set by agreement with VASP, so a repeat in VASP isn't wholly independent.", "caveats": ["The potential feels no long-range field, and it sets where the ions near the interface end up, and so the interface's dipole. Melting eight pairs again in r²SCAN moved their mean barriers by up to 0.7 eV, and the standard errors leave that out.", "A stack has a gap if r²SCAN gives it over 0.3 eV at its one k-point. The others are averaged in, and the mean is unsound if they are the majority.", "The learned potential treated Tm as Lu. DFT has Tm with its 4f shell in the core, so the edges leave out any 4f levels.", "By our own rule, a cell is partly crystallised if its cations' strongest Bragg peak is over half a perfect crystal's. Glassy ones have 0.15 to 0.4 of it, and some lie between.", "The hybrid's gaps of these glasses can miss those of real films by about 2 eV either way. Silica's is 9.9 eV against a measured 8.9 (Afanas'ev and Stesmans, 2000)."], "against_photoemission": "This very pair wasn't compared. In the check's Al₂O₃ on GaAs, the insulator's conduction edge over the channel's valence edge is 0.12 eV below one group's measured value, and the barrier for holes is 1.19 eV above what follows from that group's gap of the insulator. This design may miss by another amount.", "this_stack": {"electron_barrier_ev": 2.845, "hole_barrier_ev": 2.839, "r2scan_gap_at_one_k_point_ev": 1.832}, "mean_of_all_stacks": {"electron_barrier_ev": 2.461, "hole_barrier_ev": 3.223, "percent_with_a_gap": 100.0}, "partly_crystallised": false, "strongest_bragg_peak_of_the_cations": 0.2, "mean_atom_of_the_channel_faces": {"bonds_to_insulator_anions": 2.062, "bonds_to_insulator_cations": 0.438, "bonds_along_the_face": 0.0, "share_with_under_four_bonds": 0.0}, "largest_force_left_ev_angstrom": 0.041, "quench_ps": 13.8, "structure_from_learned_potential": {"lattice_angstrom": [[11.336, 0.0, 0.0], [0.0, 11.336, 0.0], [0.0, 0.0, 31.448]], "sites_fractional": [["Ga", 0.0135, 0.0145, 0.4528], ["Ga", 0.2267, 0.2262, 0.4421], ["Ga", 0.9902, 0.4811, 0.4494], ["Ga", 0.2641, 0.7597, 0.4656], ["Ga", 0.4762, 0.9791, 0.4546], ["Ga", 0.7774, 0.2706, 0.4511], ["Ga", 0.5058, 0.5116, 0.44], ["Ga", 0.7057, 0.7415, 0.4538], ["As", 0.1199, 0.372, 0.4018], ["As", 0.3757, 0.1158, 0.4057], ["As", 0.132, 0.8723, 0.4123], ["As", 0.3606, 0.6324, 0.4071], ["As", 0.6293, 0.369, 0.4052], ["As", 0.8793, 0.1268, 0.406], ["As", 0.6162, 0.8796, 0.4048], ["As", 0.8713, 0.6337, 0.4119], ["Ga", 0.9979, 0.2469, 0.3581], ["Ga", 0.2459, 0.9927, 0.3611], ["Ga", 0.0006, 0.7519, 0.3642], ["Ga", 0.2487, 0.5013, 0.36], ["Ga", 0.5013, 0.2474, 0.3604], ["Ga", 0.7502, 0.0018, 0.361], ["Ga", 0.4946, 0.749, 0.3603], ["Ga", 0.7536, 0.505, 0.3621], ["As", 0.125, 0.125, 0.3154], ["As", 0.375, 0.375, 0.3154], ["As", 0.125, 0.625, 0.3154], ["As", 0.375, 0.875, 0.3154], ["As", 0.625, 0.125, 0.3154], ["As", 0.875, 0.375, 0.3154], ["As", 0.625, 0.625, 0.3154], ["As", 0.875, 0.875, 0.3154], ["Ga", 0.0, 0.0, 0.2704], ["Ga", 0.25, 0.25, 0.2704], ["Ga", 0.0, 0.5, 0.2704], ["Ga", 0.25, 0.75, 0.2704], ["Ga", 0.5, 0.0, 0.2704], ["Ga", 0.75, 0.25, 0.2704], ["Ga", 0.5, 0.5, 0.2704], ["Ga", 0.75, 0.75, 0.2704], ["As", 0.125, 0.375, 0.2253], ["As", 0.375, 0.125, 0.2253], ["As", 0.125, 0.875, 0.2253], ["As", 0.375, 0.625, 0.2253], ["As", 0.625, 0.375, 0.2253], ["As", 0.875, 0.125, 0.2253], ["As", 0.625, 0.875, 0.2253], ["As", 0.875, 0.625, 0.2253], ["Ga", 0.0, 0.25, 0.1802], ["Ga", 0.25, 0.0, 0.1802], ["Ga", 0.0, 0.75, 0.1802], ["Ga", 0.25, 0.5, 0.1802], ["Ga", 0.5, 0.25, 0.1802], ["Ga", 0.75, 0.0, 0.1802], ["Ga", 0.5, 0.75, 0.1802], ["Ga", 0.75, 0.5, 0.1802], ["As", 0.125, 0.125, 0.1352], ["As", 0.375, 0.375, 0.1352], ["As", 0.125, 0.625, 0.1352], ["As", 0.375, 0.875, 0.1352], ["As", 0.625, 0.125, 0.1352], ["As", 0.875, 0.375, 0.1352], ["As", 0.625, 0.625, 0.1352], ["As", 0.875, 0.875, 0.1352], ["Ga", 0.0078, 0.993, 0.0886], ["Ga", 0.2466, 0.2559, 0.0901], ["Ga", 0.997, 0.5081, 0.0894], ["Ga", 0.2497, 0.7561, 0.0874], ["Ga", 0.5006, 0.0021, 0.0875], ["Ga", 0.7482, 0.252, 0.0914], ["Ga", 0.4993, 0.5021, 0.0929], ["Ga", 0.751, 0.7551, 0.0889], ["As", 0.1349, 0.3971, 0.044], ["As", 0.3666, 0.1306, 0.043], ["As", 0.1315, 0.8803, 0.0352], ["As", 0.3915, 0.6354, 0.0469], ["As", 0.623, 0.3807, 0.0482], ["As", 0.8871, 0.1342, 0.049], ["As", 0.6419, 0.893, 0.0397], ["As", 0.886, 0.6444, 0.0434], ["Ga", 0.0273, 0.2465, 0.0071], ["Ga", 0.2356, 0.0357, 0.9887], ["Ga", 0.9922, 0.7773, 0.9842], ["Ga", 0.2712, 0.519, 0.9986], ["Ga", 0.4613, 0.2927, 0.0067], ["Ga", 0.7849, 0.0235, 0.9948], ["Ga", 0.545, 0.7324, 0.0022], ["Ga", 0.7479, 0.5184, 0.0086], ["O", 0.9911, 0.2004, 0.8166], ["O", 0.3757, 0.7367, 0.711], ["O", 0.3172, 0.3734, 0.5667], ["Al", 0.5599, 0.5594, 0.5212], ["O", 0.0415, 0.7384, 0.5822], ["Al", 0.9639, 0.3995, 0.6689], ["O", 0.4833, 0.1643, 0.7592], ["Tm", 0.9686, 0.3505, 0.783], ["O", 0.2001, 0.1596, 0.8858], ["Al", 0.4243, 0.0584, 0.7937], ["Al", 0.9509, 0.2491, 0.5784], ["O", 0.7173, 0.7622, 0.6853], ["O", 0.5806, 0.0004, 0.9384], ["Al", 0.4153, 0.9922, 0.7035], ["O", 0.2928, 0.245, 0.497], ["Al", 0.2556, 0.433, 0.7687], ["O", 0.3831, 0.1478, 0.8383], ["O", 0.7233, 0.9844, 0.6507], ["O", 0.1719, 0.7174, 0.5094], ["O", 0.2923, 0.7395, 0.6097], ["O", 0.9425, 0.9716, 0.5026], ["O", 0.5118, 0.2605, 0.9524], ["O", 0.1111, 0.4276, 0.684], ["Tm", 0.6844, 0.8269, 0.6198], ["O", 0.5537, 0.916, 0.7057], ["O", 0.6792, 0.8007, 0.8429], ["O", 0.0042, 0.3455, 0.6183], ["O", 0.0109, 0.6487, 0.948], ["O", 0.151, 0.6705, 0.6683], ["Al", 0.2107, 0.8976, 0.7765], ["Al", 0.7248, 0.9324, 0.711], ["O", 0.1811, 0.0469, 0.5592], ["O", 0.8375, 0.3001, 0.8839], ["Al", 0.3953, 0.3407, 0.5205], ["O", 0.4379, 0.9253, 0.8767], ["Al", 0.8011, 0.7347, 0.8679], ["Al", 0.378, 0.6713, 0.928], ["O", 0.4496, 0.4684, 0.4959], ["O", 0.7455, 0.095, 0.7302], ["O", 0.0994, 0.6191, 0.8722], ["O", 0.5627, 0.341, 0.8121], ["O", 0.12, 0.5103, 0.7578], ["Al", 0.5154, 0.1057, 0.5568], ["Tm", 0.8674, 0.9077, 0.8076], ["O", 0.0834, 0.8544, 0.9261], ["Al", 0.1581, 0.6662, 0.6119], ["O", 0.9628, 0.2897, 0.9555], ["O", 0.2958, 0.7408, 0.8883], ["O", 0.212, 0.3583, 0.8136], ["O", 0.8581, 0.4028, 0.4753], ["O", 0.6098, 0.4098, 0.8982], ["O", 0.9107, 0.317, 0.7125], ["Tm", 0.2505, 0.0676, 0.6306], ["Al", 0.4249, 0.2454, 0.7188], ["O", 0.3999, 0.1408, 0.5911], ["Tm", 0.0534, 0.6426, 0.8069], ["Al", 0.0836, 0.6036, 0.5316], ["O", 0.5579, 0.675, 0.7441], ["Al", 0.079, 0.2055, 0.9206], ["Al", 0.6305, 0.7385, 0.7928], ["Tm", 0.7314, 0.4362, 0.8404], ["O", 0.4689, 0.7577, 0.8093], ["O", 0.9376, 0.4836, 0.8304], ["O", 0.5363, 0.0126, 0.5105], ["Al", 0.4863, 0.2655, 0.8524], ["O", 0.2473, 0.2922, 0.6328], ["O", 0.1108, 0.3534, 0.8988], ["O", 0.7702, 0.5988, 0.8928], ["O", 0.3169, 0.0089, 0.9376], ["Al", 0.8282, 0.461, 0.5277], ["O", 0.8979, 0.1347, 0.6583], ["Al", 0.0675, 0.5796, 0.7069], ["Al", 0.3513, 0.8135, 0.8421], ["O", 0.9277, 0.9395, 0.7065], ["Tm", 0.6349, 0.9732, 0.8649], ["Tm", 0.6659, 0.1705, 0.7863], ["O", 0.735, 0.8546, 0.7633], ["O", 0.7806, 0.326, 0.787], ["O", 0.3773, 0.3459, 0.8824], ["Al", 0.8938, 0.1697, 0.8565], ["Tm", 0.5707, 0.4838, 0.7579], ["O", 0.7179, 0.2503, 0.6555], ["Al", 0.4626, 0.4027, 0.925], ["O", 0.0819, 0.9674, 0.6327], ["O", 0.0844, 0.4922, 0.4944], ["O", 0.4846, 0.5638, 0.9235], ["Al", 0.3891, 0.6873, 0.7657], ["O", 0.331, 0.9231, 0.6621], ["Tm", 0.7715, 0.0042, 0.5259], ["Al", 0.7683, 0.1145, 0.6239], ["O", 0.1681, 0.8657, 0.7191], ["O", 0.3907, 0.1368, 0.6812], ["O", 0.2467, 0.624, 0.9535], ["Al", 0.4469, 0.9267, 0.9326], ["Al", 0.7808, 0.6183, 0.6701], ["O", 0.6782, 0.8314, 0.5033], ["Al", 0.2286, 0.3068, 0.8647], ["Al", 0.5385, 0.7573, 0.6966], ["Al", 0.6564, 0.5402, 0.9266], ["O", 0.6719, 0.5828, 0.8038], ["O", 0.5363, 0.3471, 0.7103], ["O", 0.5913, 0.17, 0.8776], ["O", 0.4532, 0.7867, 0.9558], ["Al", 0.6025, 0.1525, 0.9325], ["O", 0.8289, 0.3304, 0.5596], ["O", 0.6089, 0.6156, 0.4708], ["O", 0.9246, 0.5495, 0.6774], ["O", 0.4068, 0.8434, 0.483], ["O", 0.7905, 0.6604, 0.6154], ["O", 0.519, 0.3638, 0.6214], ["O", 0.6837, 0.503, 0.682], ["Al", 0.957, 0.9425, 0.9171], ["O", 0.8925, 0.9201, 0.9693], ["O", 0.6657, 0.1301, 0.5764], ["O", 0.5021, 0.6828, 0.5484], ["O", 0.0489, 0.8957, 0.7851], ["O", 0.9079, 0.5941, 0.5383], ["O", 0.9998, 0.6915, 0.7386], ["O", 0.2646, 0.9479, 0.8306], ["O", 0.3731, 0.4076, 0.9756], ["Al", 0.8135, 0.2038, 0.6985], ["O", 0.8917, 0.1025, 0.5784], ["Al", 0.679, 0.2788, 0.543], ["O", 0.7341, 0.1899, 0.4989], ["Al", 0.5276, 0.8395, 0.5235], ["O", 0.5177, 0.8855, 0.578], ["Al", 0.8151, 0.2957, 0.9395], ["O", 0.1283, 0.1471, 0.6844], ["O", 0.3409, 0.9791, 0.755], ["Al", 0.1751, 0.165, 0.5244], ["O", 0.0916, 0.2704, 0.553], ["O", 0.8472, 0.881, 0.8849], ["Tm", 0.0257, 0.9411, 0.5699], ["O", 0.2885, 0.3223, 0.7275], ["O", 0.5221, 0.2565, 0.5338], ["O", 0.7705, 0.4388, 0.9569], ["O", 0.1184, 0.1304, 0.4727], ["O", 0.9702, 0.0947, 0.9008], ["O", 0.7856, 0.0731, 0.8342], ["O", 0.5651, 0.0099, 0.8068], ["Al", 0.0116, 0.0414, 0.6745], ["Al", 0.3031, 0.0465, 0.8743], ["O", 0.5285, 0.7263, 0.6412], ["O", 0.2543, 0.748, 0.7932], ["O", 0.6503, 0.6245, 0.977], ["Al", 0.3929, 0.2923, 0.6078], ["Al", 0.4404, 0.7523, 0.5974], ["Al", 0.2579, 0.792, 0.6803], ["Al", 0.6171, 0.3722, 0.6632], ["Al", 0.1621, 0.3762, 0.59], ["Al", 0.1399, 0.7066, 0.9159], ["O", 0.9009, 0.7305, 0.8261], ["O", 0.3804, 0.5282, 0.768], ["O", 0.8339, 0.8576, 0.5717], ["O", 0.1273, 0.1498, 0.9725], ["Al", 0.0206, 0.8407, 0.7323], ["O", 0.7438, 0.1614, 0.9566], ["Tm", 0.9827, 0.4944, 0.8977], ["O", 0.1399, 0.5338, 0.5816], ["Al", 0.8871, 0.7087, 0.577], ["Al", 0.1873, 0.2914, 0.6857], ["O", 0.6705, 0.4546, 0.5341]]}, "structure_after_r2scan": {"lattice_angstrom": [[11.336, 0.0, 0.0], [0.0, 11.336, 0.0], [0.0, 0.0, 31.448]], "sites_fractional": [["Ga", 0.0078, 0.0079, 0.4514], ["Ga", 0.2214, 0.2209, 0.4413], ["Ga", 0.9871, 0.4766, 0.4495], ["Ga", 0.2591, 0.7539, 0.4658], ["Ga", 0.4726, 0.9725, 0.4548], ["Ga", 0.7742, 0.2632, 0.4507], ["Ga", 0.5009, 0.504, 0.4391], ["Ga", 0.7013, 0.7324, 0.4543], ["As", 0.1174, 0.3694, 0.4017], ["As", 0.3741, 0.1125, 0.4059], ["As", 0.1305, 0.8683, 0.4118], ["As", 0.358, 0.6286, 0.4071], ["As", 0.6277, 0.3651, 0.4047], ["As", 0.8764, 0.1229, 0.4049], ["As", 0.6149, 0.8756, 0.4054], ["As", 0.8685, 0.6301, 0.4124], ["Ga", 0.9959, 0.2447, 0.3579], ["Ga", 0.2442, 0.9907, 0.3611], ["Ga", 0.9988, 0.7492, 0.3642], ["Ga", 0.2465, 0.4985, 0.3599], ["Ga", 0.4989, 0.2449, 0.3604], ["Ga", 0.7471, 0.9986, 0.3608], ["Ga", 0.4926, 0.7467, 0.3606], ["Ga", 0.7519, 0.5028, 0.3622], ["As", 0.125, 0.125, 0.3154], ["As", 0.375, 0.375, 0.3154], ["As", 0.125, 0.625, 0.3154], ["As", 0.375, 0.875, 0.3154], ["As", 0.625, 0.125, 0.3154], ["As", 0.875, 0.375, 0.3154], ["As", 0.625, 0.625, 0.3154], ["As", 0.875, 0.875, 0.3154], ["Ga", 0.0, 0.0, 0.2704], ["Ga", 0.25, 0.25, 0.2704], ["Ga", 0.0, 0.5, 0.2704], ["Ga", 0.25, 0.75, 0.2704], ["Ga", 0.5, 0.0, 0.2704], ["Ga", 0.75, 0.25, 0.2704], ["Ga", 0.5, 0.5, 0.2704], ["Ga", 0.75, 0.75, 0.2704], ["As", 0.125, 0.375, 0.2253], ["As", 0.375, 0.125, 0.2253], ["As", 0.125, 0.875, 0.2253], ["As", 0.375, 0.625, 0.2253], ["As", 0.625, 0.375, 0.2253], ["As", 0.875, 0.125, 0.2253], ["As", 0.625, 0.875, 0.2253], ["As", 0.875, 0.625, 0.2253], ["Ga", 0.0, 0.25, 0.1802], ["Ga", 0.25, 0.0, 0.1802], ["Ga", 0.0, 0.75, 0.1802], ["Ga", 0.25, 0.5, 0.1802], ["Ga", 0.5, 0.25, 0.1802], ["Ga", 0.75, 0.0, 0.1802], ["Ga", 0.5, 0.75, 0.1802], ["Ga", 0.75, 0.5, 0.1802], ["As", 0.125, 0.125, 0.1352], ["As", 0.375, 0.375, 0.1352], ["As", 0.125, 0.625, 0.1352], ["As", 0.375, 0.875, 0.1352], ["As", 0.625, 0.125, 0.1352], ["As", 0.875, 0.375, 0.1352], ["As", 0.625, 0.625, 0.1352], ["As", 0.875, 0.875, 0.1352], ["Ga", 0.0067, 0.9904, 0.0889], ["Ga", 0.247, 0.2551, 0.0908], ["Ga", 0.9988, 0.5053, 0.0889], ["Ga", 0.2502, 0.7535, 0.0872], ["Ga", 0.5019, 0.9989, 0.0877], ["Ga", 0.7498, 0.2489, 0.0911], ["Ga", 0.5006, 0.5, 0.0922], ["Ga", 0.7516, 0.7529, 0.0882], ["As", 0.1334, 0.3893, 0.0434], ["As", 0.3647, 0.1254, 0.0462], ["As", 0.1225, 0.8688, 0.0376], ["As", 0.3896, 0.6297, 0.0458], ["As", 0.6202, 0.3722, 0.0479], ["As", 0.8835, 0.1267, 0.0482], ["As", 0.6375, 0.8842, 0.0387], ["As", 0.8835, 0.6361, 0.0426], ["Ga", 0.0267, 0.2359, 0.0068], ["Ga", 0.231, 0.0218, 0.9963], ["Ga", 0.9907, 0.7569, 0.9824], ["Ga", 0.273, 0.5057, 0.9981], ["Ga", 0.4598, 0.2795, 0.0066], ["Ga", 0.7821, 0.0093, 0.9947], ["Ga", 0.5445, 0.7196, 0.9996], ["Ga", 0.7472, 0.5058, 0.0082], ["O", 0.9938, 0.1789, 0.819], ["O", 0.3715, 0.7146, 0.709], ["O", 0.3115, 0.3595, 0.5662], ["Al", 0.5539, 0.5477, 0.5201], ["O", 0.0376, 0.7179, 0.5807], ["Al", 0.9575, 0.3777, 0.6682], ["O", 0.4899, 0.1354, 0.753], ["Tm", 0.97, 0.3257, 0.7831], ["O", 0.2065, 0.1334, 0.8863], ["Al", 0.428, 0.0349, 0.788], ["Al", 0.9447, 0.2342, 0.5767], ["O", 0.7133, 0.7421, 0.6835], ["O", 0.5777, 0.9814, 0.9371], ["Al", 0.4137, 0.9726, 0.7001], ["O", 0.2878, 0.2341, 0.4961], ["Al", 0.2531, 0.4104, 0.7675], ["O", 0.3778, 0.1296, 0.8303], ["O", 0.7182, 0.9659, 0.6487], ["O", 0.166, 0.7151, 0.5099], ["O", 0.2856, 0.7191, 0.6117], ["O", 0.935, 0.9612, 0.5001], ["O", 0.5105, 0.2427, 0.9529], ["O", 0.1042, 0.4038, 0.684], ["Tm", 0.678, 0.8086, 0.618], ["O", 0.5504, 0.8944, 0.7035], ["O", 0.6729, 0.7778, 0.8424], ["O", 0.9988, 0.3267, 0.6174], ["O", 0.0125, 0.6201, 0.9498], ["O", 0.1447, 0.6463, 0.6679], ["Al", 0.2059, 0.8749, 0.7718], ["Al", 0.7235, 0.9087, 0.709], ["O", 0.1744, 0.0331, 0.5564], ["O", 0.8366, 0.2797, 0.8842], ["Al", 0.3895, 0.3303, 0.5197], ["O", 0.419, 0.9193, 0.8776], ["Al", 0.797, 0.7144, 0.8669], ["Al", 0.379, 0.6527, 0.9253], ["O", 0.4439, 0.4573, 0.4944], ["O", 0.7476, 0.071, 0.7295], ["O", 0.0955, 0.5955, 0.8725], ["O", 0.5605, 0.3183, 0.8097], ["O", 0.1162, 0.4861, 0.7573], ["Al", 0.5102, 0.0971, 0.5556], ["Tm", 0.8653, 0.8886, 0.8054], ["O", 0.0732, 0.8271, 0.928], ["Al", 0.1509, 0.6446, 0.612], ["O", 0.9621, 0.274, 0.9548], ["O", 0.2917, 0.7191, 0.8861], ["O", 0.211, 0.3368, 0.8129], ["O", 0.8572, 0.3935, 0.4746], ["O", 0.6113, 0.3892, 0.898], ["O", 0.9059, 0.2943, 0.712], ["Tm", 0.2455, 0.0484, 0.6283], ["Al", 0.4215, 0.2231, 0.7162], ["O", 0.3926, 0.1265, 0.589], ["Tm", 0.0482, 0.6176, 0.8066], ["Al", 0.0802, 0.5961, 0.5314], ["O", 0.5529, 0.6553, 0.7431], ["Al", 0.0825, 0.1811, 0.9212], ["Al", 0.626, 0.7178, 0.7917], ["Tm", 0.7297, 0.4155, 0.8396], ["O", 0.4618, 0.7385, 0.808], ["O", 0.9366, 0.461, 0.83], ["O", 0.5318, 0.0014, 0.5107], ["Al", 0.4813, 0.2425, 0.8489], ["O", 0.2405, 0.2743, 0.6317], ["O", 0.1131, 0.3272, 0.8986], ["O", 0.769, 0.5784, 0.892], ["O", 0.3163, 0.9823, 0.9511], ["Al", 0.8226, 0.4487, 0.5268], ["O", 0.8939, 0.1128, 0.6566], ["Al", 0.0624, 0.5557, 0.7063], ["Al", 0.3392, 0.79, 0.8389], ["O", 0.9219, 0.913, 0.703], ["Tm", 0.6316, 0.9518, 0.8654], ["Tm", 0.667, 0.1476, 0.7853], ["O", 0.7306, 0.8328, 0.7622], ["O", 0.7834, 0.2994, 0.7886], ["O", 0.3771, 0.3211, 0.8811], ["Al", 0.8925, 0.1488, 0.8575], ["Tm", 0.5674, 0.4638, 0.7558], ["O", 0.7143, 0.231, 0.6548], ["Al", 0.4629, 0.3813, 0.9235], ["O", 0.0769, 0.947, 0.6294], ["O", 0.0871, 0.4891, 0.4927], ["O", 0.4838, 0.5425, 0.9224], ["Al", 0.3847, 0.6657, 0.7637], ["O", 0.3282, 0.903, 0.6595], ["Tm", 0.7644, 0.9938, 0.5246], ["Al", 0.7636, 0.0965, 0.6223], ["O", 0.1636, 0.8419, 0.7154], ["O", 0.3849, 0.117, 0.6781], ["O", 0.249, 0.6086, 0.9527], ["Al", 0.4388, 0.9129, 0.9337], ["Al", 0.7759, 0.5978, 0.6685], ["O", 0.6706, 0.8197, 0.5038], ["Al", 0.2281, 0.283, 0.8637], ["Al", 0.5341, 0.736, 0.6951], ["Al", 0.6553, 0.521, 0.9261], ["O", 0.668, 0.5615, 0.8026], ["O", 0.5303, 0.3273, 0.7086], ["O", 0.5818, 0.1489, 0.8765], ["O", 0.4591, 0.7668, 0.9514], ["Al", 0.5979, 0.1341, 0.9314], ["O", 0.8231, 0.3176, 0.5585], ["O", 0.6038, 0.6063, 0.47], ["O", 0.9185, 0.5277, 0.6766], ["O", 0.4017, 0.8365, 0.4822], ["O", 0.7859, 0.6416, 0.6139], ["O", 0.5143, 0.3447, 0.6202], ["O", 0.6779, 0.4837, 0.6812], ["Al", 0.9505, 0.9214, 0.9177], ["O", 0.8893, 0.9044, 0.9703], ["O", 0.6603, 0.1171, 0.5752], ["O", 0.4926, 0.6692, 0.5471], ["O", 0.0442, 0.8768, 0.781], ["O", 0.9029, 0.5807, 0.5363], ["O", 0.9953, 0.6678, 0.7382], ["O", 0.2544, 0.9232, 0.826], ["O", 0.3733, 0.393, 0.9754], ["Al", 0.8107, 0.1807, 0.6971], ["O", 0.8854, 0.0875, 0.5763], ["Al", 0.6733, 0.2679, 0.5419], ["O", 0.7282, 0.1799, 0.4975], ["Al", 0.5197, 0.8279, 0.5233], ["O", 0.5099, 0.8682, 0.5782], ["Al", 0.8131, 0.2779, 0.9398], ["O", 0.1236, 0.1236, 0.6824], ["O", 0.3385, 0.9563, 0.7515], ["Al", 0.17, 0.1531, 0.5227], ["O", 0.085, 0.2572, 0.551], ["O", 0.8403, 0.8599, 0.8857], ["Tm", 0.0218, 0.9225, 0.5665], ["O", 0.2843, 0.2979, 0.7266], ["O", 0.5169, 0.2462, 0.5327], ["O", 0.7689, 0.4213, 0.9574], ["O", 0.1129, 0.1234, 0.4707], ["O", 0.9707, 0.073, 0.9017], ["O", 0.7842, 0.0521, 0.8349], ["O", 0.5633, 0.9886, 0.8067], ["Al", 0.0068, 0.0177, 0.672], ["Al", 0.3009, 0.0275, 0.8644], ["O", 0.5237, 0.7047, 0.6397], ["O", 0.2477, 0.7245, 0.7905], ["O", 0.6498, 0.6094, 0.9762], ["Al", 0.386, 0.2766, 0.6069], ["Al", 0.4331, 0.7355, 0.5971], ["Al", 0.2562, 0.7693, 0.6767], ["Al", 0.6124, 0.3526, 0.6619], ["Al", 0.1557, 0.3593, 0.589], ["Al", 0.1376, 0.6814, 0.9162], ["O", 0.8994, 0.7136, 0.8259], ["O", 0.3767, 0.5066, 0.7664], ["O", 0.8313, 0.8409, 0.57], ["O", 0.127, 0.1358, 0.9748], ["Al", 0.0164, 0.8157, 0.729], ["O", 0.7401, 0.144, 0.956], ["Tm", 0.9811, 0.4678, 0.8981], ["O", 0.1342, 0.5162, 0.5804], ["Al", 0.8819, 0.692, 0.5758], ["Al", 0.1815, 0.2683, 0.6848], ["O", 0.6652, 0.4431, 0.5327]]}, "definitions": "The barrier for holes is the channel's valence edge less the insulator's, and that for electrons is the insulator's conduction edge less the channel's. By our own rule, the glass's valence edge passes over one filled level for every 20 anions, which in oxides usually puts it 0.2 to 0.7 eV under the highest, and with nitrogen can put it further. Its conduction edge passes over up to as many empty levels that are spread over fewer than ten atoms.", "run_times": ["r²SCAN and HSE06 on the channel's crystal in our DFT code (8 atoms): 46 s on 16 vCPUs (Intel Xeon).", "melt, quench and vibrations of the glass with PET-MAD, 6 runs (115 atoms): 1,671 to 4,389 s each on 4 vCPUs (AMD EPYC, Intel Xeon).", "r²SCAN relaxation of the glass in our DFT code, 6 runs (115 atoms): 148 to 397 s each on 16 vCPUs (AMD EPYC, Intel Xeon).", "levels of the glass in our DFT code, once with HSE06 and twice with dielectric-dependent PBE0, 6 runs (115 atoms): 189 to 371 s each on 16 vCPUs (AMD EPYC, Intel Xeon).", "melt and quench of the insulator on the channel with PET-MAD, 10 runs (250 atoms): 605 to 2,055 s each on 16 vCPUs (AMD EPYC, Intel Xeon).", "r²SCAN relaxation of the stack in our DFT code, 10 runs (250 atoms): 221 to 804 s each on 16 vCPUs (AMD EPYC, Intel Xeon)."]}